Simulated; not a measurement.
{"formula": "MgCoGe2O6", "space_group": "P2_1/c", "property": "magnetic ground state among collinear orders", "method": {"name": "r²SCAN+U (U = 2.3 eV on Co)", "program": "dft", "known_error": "On oxides and halides with a U in our tests, it told rightly whether a magnet has a net moment or is an antiferromagnet in 158 of 184, missed measured ordered moments by 0.3 μB on average, and gave an order to 10 of 11 that really have none. Its competing phases and elements may have used any of our builds. Put on one zero, their energies agreed within 0.13 meV per atom in nine of ten, but about one magnetic run in fifty ended in another state."}, "notes": ["The moments are spins alone, and a site's is that within a sphere whose radius is about 0.4 of its atom's shortest bond.", "A label such as O2 counts that element's sites, in the structure's order.", "In our tests on oxides, the gap in r²SCAN with a U missed measured ones by 0.5 eV on average, and was about as often too wide as too narrow."], "caution": "Some of these results are doubtful; see the notes after them.", "values": {"magnetic_order": "antiferromagnetic", "kind_of_order_is_decided_in_this_method": true, "net_moment_μB_per_formula_unit": 0.0, "site_moments_μB": {"Co": [2.61, -2.61], "O2": [0.05, -0.05], "O3": [0.03, -0.03], "O4": [0.05, -0.05]}, "list_of_orders": [{"order": "the ground state's order (spins opposed in none of the Co–Co pairs at 3.17 Å, all at 5.61 Å and all at 5.68 Å)", "energy_meV_per_magnetic_atom": -1.7}, {"order": "spins opposed in none of the Co–Co pairs at 3.17 Å, all at 5.61 Å and none at 5.68 Å", "energy_meV_per_magnetic_atom": -1.0}, {"order": "spins opposed in none of the Co–Co pairs at 3.17 Å, none at 5.61 Å and all at 5.68 Å", "energy_meV_per_magnetic_atom": -0.7}, {"order": "spins opposed in half of the Co–Co pairs at 3.17 Å, all at 5.61 Å and all at 5.68 Å", "energy_meV_per_magnetic_atom": -0.4}, {"order": "parallel spins", "energy_meV_per_magnetic_atom": 0}, {"order": "spins opposed in all of the Co–Co pairs at 3.17 Å, none at 5.61 Å and all at 5.68 Å", "energy_meV_per_magnetic_atom": 0.7}]}, "structure": {"cell": {"a": 9.747, "b": 8.964, "c": 5.368, "beta": 103.83}, "sites": [["Mg", "4e", 0.2427, 0.009, 0.4453], ["Co", "4e", 0.2458, 0.656, 0.4525], ["Ge", "4e", 0.0576, 0.1612, 0.8339], ["Ge", "4e", 0.4576, 0.1566, 0.2536], ["O", "4e", 0.1126, 0.1775, 0.1789], ["O", "4e", 0.1267, 0.6611, 0.7391], ["O", "4e", 0.1395, 0.0135, 0.7278], ["O", "4e", 0.3591, 0.6595, 0.1699], ["O", "4e", 0.3737, 0.5125, 0.6996], ["O", "4e", 0.3852, 0.2078, 0.519]], "relaxed_in": "r²SCAN+U (U = 2.3 eV on Co)", "starting_structure": "a calculated one from the Materials Project"}, "ground_state": {"method": "r²SCAN+U", "program": "dft", "energy_above_hull_meV_per_atom": 17}, "notes_on_the_results": {"notes": ["By their coarse meshes of k-points, the list's energies can be several meV off.", "Another structure of this formula, one from the Materials Project in space group C2/c, lies 9 meV per atom below the crystal.", "Spins are parallel out to 5.37 Å, and opposed in all of the Co–Co pairs at 5.61 Å and in all at 5.68 Å. The spins form alternating (100) layers, 4.7 to 4.8 Å apart.", "This is the lowest state found from 14 collinear starts. The list's distances and energies, per Co, are from rougher runs with fewer k-points, on the structure relaxed from parallel spins. With the full k-points, and relaxed only where that promised a gain, this state lies 1.7 meV per Co below parallel spins. Relaxing this order promised next to no gain, so its structure is the one to which the parallel start relaxed. The list leaves out further states, from 0.0 up.", "The electrons with a U may settle in several states, and this is the lowest that a search found in this cell."]}}